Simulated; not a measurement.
{"title": "Mg in place of Ga, by its depth in GaN(000-1)-2×2 with Ga adatoms", "sort": "surface segregation", "process": "epitaxy on GaN from the vapour, or its doping, pretreatment or contamination", "equation": "Mg (deep) + Ga (shallow) → Mg (shallow) + Ga (deep)", "surface": "GaN(000-1)-2×2 with Ga adatoms: the face that ends in N, with one adatom over a hollow and one rest atom in each 2×2 unit. It is clean.", "series": [{"series": "surface segregation, as the face changes (dopant: Mg; its sublattice: cation sites; crystal: GaN; cover: none)", "what_changes": "the face", "here": "(000-1)-2×2 with metal adatoms"}, {"series": "surface segregation, as the dopant changes (its sublattice: cation sites; crystal: GaN; face: (000-1)-2×2 with metal adatoms; cover: none)", "what_changes": "the dopant", "here": "Mg"}], "method": {"slab": "The slab has 10 atomic layers, and was built at the bulk's r²SCAN+rVV10 lattice constants. Its lowest two layers are held, as is the underside's ending of H on three dangling bonds in four and NH₃ on the fourth. The top's reconstruction and cover were chosen, and weren't tested against others. The dopant was relaxed from the lattice's sites. No other form, such as an interstitial, was searched for. For this record DFT relaxed all but the 45 held atoms of the slab's 144 (Ga₆₂MgN₆₃H₁₈), in a periodic cell of 11.01 by 11.01 Å at 120° (1.05 nm²) that is 27.5 Å high.", "dft": "Plane-wave PAW DFT in our DFT code, with a cutoff of 510 eV (around which the plane waves fade out), a 2×2 mesh of k-points shifted from Γ by 0.5 and 0.5 of a step, Gaussian smearing of 0.02 eV and a dipole correction. Structures were converged on r²SCAN+rVV10's own forces, to 0.03 eV/Å unless a doubt says otherwise, by our optimiser, in which a learned potential only chooses the next point. Each energy is then a single point with a search for lower electronic states, magnetic ones included. The values in HSE06-D3(BJ), rev-vdW-DF2 and RPBE are such single points on r²SCAN+rVV10's structures, and not those methods' own minima or saddles. RPBE has no dispersion term, so can put a state that dispersion binds, as it does a large adsorbed molecule, far too high.", "search": "Each slab was relaxed by DFT from the built lattice, with no search for rebuilt forms, so a lower form may exist."}, "known_errors": ["This sort of step missed our check against measurements. Against 6 measured segregation enthalpies on Si(001) and Ge(001), r²SCAN+rVV10 was off by 0.29 eV on average (53% of their mean size), and too low in 4. On the same structures the error was 0.30 eV (53%) in HSE06-D3(BJ), 0.26 eV (47%) in rev-vdW-DF2, 0.28 eV (51%) in RPBE. Of 9 differences over 0.3 eV between those cases, r²SCAN+rVV10 had the right sign in 8, and was off by 0.39 eV (72%) on average. The references are all one laboratory's, from growth that may not have reached equilibrium, and no compound was checked.", "On our structures, mostly of non-metals, VASP's single points repeated 133 of r²SCAN+rVV10's barriers to 0.008 eV on average (1% of their mean size), and 159 reaction energies to 0.012 eV (1%). A finer k-mesh moved such values by under 0.01 eV on average (under 1%), and by 0.17 eV at most.", "Segregation energies can depend more on the k-mesh than that average, where the dopant gives a carrier. A dopant can also give its carrier to the surface's own states, and its energy then needn't have levelled off by the deep reference's layer.", "Energies are electronic ones, extrapolated to no smearing, with no zero-point, thermal or entropy terms and no spin–orbit coupling. They hold for this slab and coverage, and the slab's size wasn't varied for this case."], "doubts": ["This thin slab has an unscreened field from the crystal's polarisation, which a thick film lacks. It shifts a charged dopant's energy with depth, so these values aren't a thick film's.", "Some of these results are doubtful; see the notes after them."], "values": [{"quantity": "segregation energy to an adatom's place", "definition": "The neutral slab's energy with the Mg atom there, less that with it in the sixth atomic layer, so it's negative where the shallower site is favoured. There is one Mg atom to 105 Å² of the face, so neither state is the dilute bulk's. Where a layer has several such sites, the lowest counts. A state whose carrier was spread out was also relaxed from the structure and moments of one in which it's trapped.", "eV": {"r²SCAN+rVV10": -2.36, "HSE06-D3(BJ)": -2.83, "rev-vdW-DF2": -1.94, "RPBE": -1.84}, "agreement": "The slab's 3 methods with dispersion agree on the sign, and span 0.89 eV, or 38% of r²SCAN+rVV10's value. RPBE, without dispersion, has the same sign as r²SCAN+rVV10."}, {"quantity": "segregation energy to the second atomic layer", "definition": "As for the value before, at this site.", "eV": {"r²SCAN+rVV10": -1.54, "HSE06-D3(BJ)": -2.01, "rev-vdW-DF2": -1.18, "RPBE": -1.18}, "agreement": "The slab's 3 methods with dispersion agree on the sign, and span 0.83 eV, or 54% of r²SCAN+rVV10's value. RPBE, without dispersion, has the same sign as r²SCAN+rVV10."}, {"quantity": "segregation energy to the fourth atomic layer", "definition": "As for the value before, at this site.", "eV": {"r²SCAN+rVV10": -0.27, "HSE06-D3(BJ)": -0.66, "rev-vdW-DF2": -0.09, "RPBE": -0.1}, "agreement": "The slab's 3 methods with dispersion agree on the sign, and span 0.57 eV, or 211% of r²SCAN+rVV10's value. RPBE, without dispersion, has the same sign as r²SCAN+rVV10."}], "notes": ["HSE06-D3(BJ)'s values are less sure, since the program warned of the state “Mg in the sixth atomic layer” (gap may close)."], "states": {"about": "All of these are r²SCAN+rVV10's, unless a key names another method. An atom's number is its place in the cell, and a bonded neighbour is any atom within about 1.3 times the sum of the covalent radii, which at a saddle can be a mere contact. Atoms' moments are Hirshfeld's. A slab's gap and edges are those of the whole thin slab at its k-points, surface states and underside included, so they aren't the material's own. Those points omit Γ, so they can overstate even the slab's gap, and serve only to compare states. The dipole is the whole cell's, and is positive where its positive end is on top.", "each": [{"state": "Mg in an adatom's place", "formula": "Ga₆₂MgN₆₃H₁₈", "forms_relaxed_by_dft": 1, "bonded_neighbours_Å": {"Mg143": "N10 2.05, N5 2.08, N8 2.08"}, "bader_charges_e": {"Mg143": 1.67}, "moments_muB": {"cell": 1.0, "N4": 0.7}, "gap_eV": {"r²SCAN+rVV10": 0.54, "HSE06-D3(BJ)": 1.37}, "band_edges_from_the_vacuum_eV": {"r²SCAN+rVV10": {"highest_filled": -4.44, "lowest_empty": -3.91}, "HSE06-D3(BJ)": {"highest_filled": -4.67, "lowest_empty": -3.29}}, "dipole_e_Å": 0.13, "positions_Å": "N5 1.88 3.25 19.37; N8 4.50 4.77 19.37; N10 1.87 6.29 19.36; Mg143 2.73 4.80 20.47"}, {"state": "Mg in the second atomic layer", "formula": "Ga₆₂MgN₆₃H₁₈", "forms_relaxed_by_dft": 2, "bonded_neighbours_Å": {"Mg15": "N3 2.08, N5 2.09, N1 2.09, N27 2.29"}, "bader_charges_e": {"Mg15": 1.72}, "moments_muB": {"cell": 1.0, "N4": 0.69}, "gap_eV": {"r²SCAN+rVV10": 0.5, "HSE06-D3(BJ)": 1.3}, "band_edges_from_the_vacuum_eV": {"r²SCAN+rVV10": {"highest_filled": -4.81, "lowest_empty": -4.3}, "HSE06-D3(BJ)": {"highest_filled": -4.95, "lowest_empty": -3.65}}, "dipole_e_Å": -0.07, "positions_Å": "N1 1.95 -0.20 19.44; N3 -1.14 1.59 19.43; N5 1.95 3.38 19.44; Mg15 0.91 1.59 19.11; N27 0.92 1.59 16.82"}, {"state": "Mg in the fourth atomic layer", "formula": "Ga₆₂MgN₆₃H₁₈", "forms_relaxed_by_dft": 2, "bonded_neighbours_Å": {"Mg41": "N31 2.02, N30 2.04, N53 2.04, N27 2.08"}, "bader_charges_e": {"Mg41": 1.69}, "moments_muB": {"cell": 1.0, "N4": 0.65}, "gap_eV": {"r²SCAN+rVV10": 0.31, "HSE06-D3(BJ)": 0.99}, "band_edges_from_the_vacuum_eV": {"r²SCAN+rVV10": {"highest_filled": -4.64, "lowest_empty": -4.33}, "HSE06-D3(BJ)": {"highest_filled": -4.65, "lowest_empty": -3.66}}, "dipole_e_Å": 0.05, "positions_Å": "N27 0.86 1.50 16.94; N30 3.75 3.17 16.64; N31 0.87 4.83 16.66; Mg41 1.80 3.14 16.08; N53 1.83 3.17 14.04"}, {"state": "Mg in the sixth atomic layer", "formula": "Ga₆₂MgN₆₃H₁₈", "forms_relaxed_by_dft": 3, "bonded_neighbours_Å": {"Mg66": "N52 2.02, N78 2.03, N53 2.04, N56 2.05"}, "bader_charges_e": {"Mg66": 1.7}, "moments_muB": {"cell": 0.4, "N4": 0.12}, "gap_eV": {"r²SCAN+rVV10": 0.0, "HSE06-D3(BJ)": 0.01}, "dipole_e_Å": -0.12, "positions_Å": "N52 4.63 1.51 14.09; N53 1.73 3.16 14.15; N56 4.65 4.85 14.15; Mg66 3.66 3.19 13.49; N78 3.67 3.18 11.45"}]}, "notes_on_the_results": {"doubts": ["In the deep reference the dopant's carrier is spread out, while with the dopant in some shallower sites it's trapped on one other atom. Those values include that trapping, which a hybrid tends to favour."]}, "run_times": ["r²SCAN+rVV10 relaxation in our DFT code, with the learned potential PET-MAD choosing the steps, 8 runs (144 atoms): 447 to 2,746 s each on 16 vCPUs (AMD EPYC, Intel Xeon).", "r²SCAN+rVV10 single point in our DFT code, with a search for lower electronic states, 8 runs (144 atoms): 293 to 1,210 s each on 16 vCPUs (AMD EPYC, AMD EPYC 9755, Intel Xeon, Intel Xeon 6975P-C).", "rev-vdW-DF2 single point in our DFT code, with a search for lower electronic states, 4 runs (144 atoms): 249 to 445 s each on 16 vCPUs (AMD EPYC, Intel Xeon).", "RPBE single point in our DFT code, with a search for lower electronic states, 4 runs (144 atoms): 194 to 757 s each on 16 vCPUs (AMD EPYC, AMD EPYC 9755, Intel Xeon).", "HSE06-D3(BJ) single point in our DFT code, with a search for lower electronic states, 4 runs (144 atoms): 930 to 1,618 s each on 32 vCPUs (AMD EPYC 9755, Intel Xeon)."]}